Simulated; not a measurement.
{"formula": "YAgTeS", "space_group": "R-3m", "property": "surface energy and band edges", "of": {"face": "(1 0 -1 1)", "termination": "Te, with Ag at 0.31 Å beneath it as cut"}, "method": {"name": "r²SCAN+rVV10 on a slab, with HSE06 for the band edges that are marked so", "program": "dft", "known_error": "In our tests on ten faces, ionisation energies were on average 0.4 eV off in HSE06 and 0.8 in r²SCAN, and up to 1.1 and 1.7 too low (MgO), and seven faces' affinities 0.3 and 0.4 eV off on average, and up to 0.9 and 1.2; the surface energy is untested."}, "notes": ["The band edges are the crystal's own, and leave out the face's states in the gap.", "The cut breaks 7.6 Ag–Te (2.90 Å), 3.8 Y–S (2.69 Å) and 3.8 Y–Te (3.27 Å) bonds per nm², besides 3.8 Ag–Ag (3.01 Å) contacts, for the two new faces together.", "The slab is bare and stoichiometric. A learned potential (PET-OMat) chose its cut and starting positions, from which r²SCAN+rVV10 relaxed it, with its middle held. A reconstruction may have been missed.", "The remaining notes are on the crystal's structure and ground state.", "r²SCAN+rVV10 puts Cu's and Ag's filled d levels too high, so such a compound's gap is typically 0.6 to 1.1 eV too narrow, and can close.", "With spin–orbit coupling a gap in r²SCAN+rVV10 is usually too narrow, so it needn't be nearer the real one than the gap without."], "caution": "Some of these results are doubtful; see the notes after them.", "values": {"surface_energy_J_per_m2": 0.72, "ionisation_energy_eV": 5.55, "electron_affinity_eV": 3.8, "ionisation_energy_hse06_eV": 5.77, "electron_affinity_hse06_eV": 3.52, "gap_at_face_eV": 1.62, "filled_surface_states_above_valence_top_eV": 0.12, "tensile_surface_stress_averaged_over_directions_N_per_m": 1.0, "outer_atoms_move_out_from_slab_middle_A": {"Te": 0.39}}, "structure": {"cell": {"a": 4.49, "c": 34.896}, "sites": [["Ag", "6c", 0, 0, 0.1886], ["Y", "6c", 0, 0, 0.3836], ["Te", "6c", 0, 0, 0.1076], ["S", "6c", 0, 0, 0.3039]], "relaxed_in": "r²SCAN+rVV10", "starting_structure": "a calculated one from the Alexandria database", "slab": {"atoms": 40, "thickness_A": 19.3, "surface_cell": {"a": 4.49, "b": 11.92, "gamma": 100.9}}}, "ground_state": {"method": "r²SCAN+rVV10", "program": "dft", "energy_above_hull_meV_per_atom": 28, "magnetic_order": "none"}, "notes_on_the_results": {"notes": ["Relaxing forms new Ag–S bonds of 2.88 Å.", "It moves Ag atoms by up to 1.1 Å, so the values are of a face that has rearranged, and may no longer end as it was cut.", "The values leave out spin–orbit coupling, which takes the crystal's gap from 1.75 to 1.53 eV, and can move both band edges."]}, "run_times": {"this_property": ["The learned potential PET-OMat, first guess at the structure, which DFT may not use (8 atoms): 13 s on 4 vCPUs (AMD EPYC).", "The learned potential PET-OMat, screening and relaxations of candidate slabs, 3 runs (at most 128 atoms): from 17 s (1 face) to 4.2 min (13 faces) on 16 vCPUs, summing to 5.2 min.", "r²SCAN+rVV10 relaxation in a fixed cell, 6 runs (cell with vacuum): from 6 s (16 atoms, 16 k-points, 4 steps) to 33 s (40 atoms, 8 k-points, 6 steps) on 16 vCPUs, summing to 2.2 min.", "r²SCAN+rVV10 relaxation in a fixed cell, 2 runs (8 atoms, 16 k-points, cell with vacuum, 4 steps): 9 to 11 s each on 4 vCPUs (AMD EPYC).", "r²SCAN+rVV10 single point, 4 runs (10 k-points, cell with vacuum): from 13 s to 21 s (both of those: 24 atoms) on 16 vCPUs (AMD EPYC), summing to 66 s.", "r²SCAN+rVV10 single point, 11 runs: from 5 s (8 atoms, 25 k-points, cell with vacuum) to 25 s (24 atoms, 9 k-points, cell with vacuum) on 4 vCPUs (AMD EPYC), summing to 1.9 min.", "r²SCAN+rVV10 single point with band energies, 4 runs (cell with vacuum): from 5 s (16 atoms, 25 k-points, bands at 16 k-points) to 43 s (40 atoms, 10 k-points, bands at 24 k-points) on 16 vCPUs (AMD EPYC), summing to 93 s.", "r²SCAN+rVV10 single point with band energies, 2 runs (8 atoms, bands at 1 k-point): 5 s (50 k-points) and 5 s (49 k-points) on 4 vCPUs (AMD EPYC).", "HSE06 single point with band energies (8 atoms, 50 k-points, bands at 4 k-points): 42 s on 16 vCPUs (Intel Xeon).", "HSE06 single point, 4 runs (cell with vacuum): from 9 s (8 atoms, 9 k-points) to 49 s (24 atoms, 9 k-points) on 16 vCPUs (AMD EPYC), summing to 94 s.", "Together these used 3.5 vCPU-hours.", "These runs were for 4 cuts of its faces together."]}}